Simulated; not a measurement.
{"material": "amorphous P₀.₇Ta₀.₃O₂.₅ on GaN", "family": "amorphous insulators on GaN and silicon carbide", "design": {"channel": "GaN", "host": "P", "guest": "Ta", "share": 0.3, "nitrogen": 0}, "what": "one periodic stack of amorphous P₀.₇Ta₀.₃O₂.₅ and GaN(0001), with two interfaces", "formula": "Ga120Ta9H18N120O84P21", "method": "Quenched from the melt with the learned potential PET-MAD, and partly relaxed in r²SCAN with the channel's inner planes held. The barriers use this stack's line-up, HSE06 edges for the channel, and dielectric-dependent PBE0 edges for the vibrating glass. The channel is two mirrored halves, whose backs are capped with hydrogen and face each other across a gap.", "check_against_measurements": {"summary": "Barriers for holes were compared with 18 photoemission values from three groups, mostly of simple oxides on GaN. A change of insulator within one group's values was 0.63 eV off, against 1.03 eV for predicting no change, but among the metal oxides alone it was hardly better than predicting no change. Barriers for electrons failed the same check (1.6 eV off, no better than no change), and oxynitrides, the interface's own dipole and the other properties are unchecked.", "properties": {"barrier for holes": {"bar": "missed, with an error in a change of 0.63 eV, where 0.5 was allowed and predicting no change gives 1.03", "least_change_taken_as_resolved": "0.65 eV"}}, "failed": {"barrier for electrons": "an error in a change of 1.63 eV, against a bar of 0.50 and 1.60 for predicting no change"}}, "known_limit": "Against 12 measured cases on GaN and SiC, ten of this method's conduction edges were within about 0.8 eV, as often high as low. MgO's was about 3 eV too low, and that of an oxide of Al and Ti 1.5 eV too high. So a change in the barrier for electrons between insulators was no better than predicting none.", "caveats": ["By our own rule, a cell is partly crystallised if its cations' strongest Bragg peak is over half a perfect crystal's. Glassy ones have 0.15 to 0.4 of it, and some lie between.", "The hybrid's gaps of these glasses can miss those of real films by about 2 eV either way. Silica's is 9.9 eV against a measured 8.9 (Afanas'ev and Stesmans, 2000), and MgO's barriers on GaN are 2.3 eV for holes and 0.1 for electrons, against a measured 1.2 and 2.8 (Supardan and colleagues, 2019)."], "quench_ps": 13.8, "partly_crystallised": false, "strongest_bragg_peak_of_the_cations": 0.325, "barriers_ev": {"electrons": 3.489, "holes": 0.058}, "r2scan_gap_at_one_k_point_ev": 0.429, "largest_force_left_ev_angstrom": 0.137, "structure_from_learned_potential": {"lattice_angstrom": [[9.567, 5.524, 0.0], [-9.567, 5.524, 0.0], [0.0, 0.0, 47.981]], "sites_fractional": [["Ga", 0.0032, 0.5024, 0.5839], ["Ga", 0.1637, 0.8339, 0.584], ["Ga", 0.992, 0.9943, 0.5875], ["Ga", 0.1662, 0.3342, 0.582], ["Ga", 0.3346, 0.6679, 0.5857], ["Ga", 0.3305, 0.1692, 0.5823], ["Ga", 0.4988, 0.4991, 0.5804], ["Ga", 0.6623, 0.8275, 0.5851], ["Ga", 0.4936, 0.0015, 0.591], ["Ga", 0.6681, 0.3358, 0.5849], ["Ga", 0.8297, 0.6653, 0.5846], ["Ga", 0.8333, 0.1696, 0.583], ["N", 0.1699, 0.6707, 0.5712], ["N", 0.3331, 0.0025, 0.5726], ["N", 0.1577, 0.1605, 0.5714], ["N", 0.3324, 0.5, 0.5698], ["N", 0.5008, 0.8378, 0.5735], ["N", 0.5009, 0.3317, 0.5702], ["N", 0.6672, 0.6676, 0.5694], ["N", 0.8289, 0.998, 0.5728], ["N", 0.6625, 0.1648, 0.5726], ["N", 0.8351, 0.5018, 0.5718], ["N", 0.9957, 0.8325, 0.572], ["N", 0.0006, 0.335, 0.5701], ["Ga", 0.1677, 0.6673, 0.5307], ["Ga", 0.3347, 1.0, 0.5313], ["Ga", 0.1645, 0.1649, 0.5305], ["Ga", 0.3331, 0.5007, 0.5297], ["Ga", 0.5002, 0.8347, 0.532], ["Ga", 0.5007, 0.3329, 0.5299], ["Ga", 0.6676, 0.6678, 0.5297], ["Ga", 0.8329, 0.9992, 0.5313], ["Ga", 0.6648, 0.1654, 0.5315], ["Ga", 0.8336, 0.5004, 0.5308], ["Ga", 0.9993, 0.8335, 0.5311], ["Ga", 1.0, 0.3338, 0.5299], ["N", 0.0, 0.5, 0.5173], ["N", 0.1667, 0.8333, 0.5173], ["N", 0.0, 0.0, 0.5173], ["N", 0.1667, 0.3333, 0.5173], ["N", 0.3333, 0.6667, 0.5173], ["N", 0.3333, 0.1667, 0.5173], ["N", 0.5, 0.5, 0.5173], ["N", 0.6667, 0.8333, 0.5173], ["N", 0.5, 0.0, 0.5173], ["N", 0.6667, 0.3333, 0.5173], ["N", 0.8333, 0.6667, 0.5173], ["N", 0.8333, 0.1667, 0.5173], ["Ga", 0.0, 0.5, 0.4765], ["Ga", 0.1667, 0.8333, 0.4765], ["Ga", 0.0, 0.0, 0.4765], ["Ga", 0.1667, 0.3333, 0.4765], ["Ga", 0.3333, 0.6667, 0.4765], ["Ga", 0.3333, 0.1667, 0.4765], ["Ga", 0.5, 0.5, 0.4765], ["Ga", 0.6667, 0.8333, 0.4765], ["Ga", 0.5, 0.0, 0.4765], ["Ga", 0.6667, 0.3333, 0.4765], ["Ga", 0.8333, 0.6667, 0.4765], ["Ga", 0.8333, 0.1667, 0.4765], ["N", 0.1667, 0.6667, 0.4632], ["N", 0.3333, 1.0, 0.4632], ["N", 0.1667, 0.1667, 0.4632], ["N", 0.3333, 0.5, 0.4632], ["N", 0.5, 0.8333, 0.4632], ["N", 0.5, 0.3333, 0.4632], ["N", 0.6667, 0.6667, 0.4632], ["N", 0.8333, 1.0, 0.4632], ["N", 0.6667, 0.1667, 0.4632], ["N", 0.8333, 0.5, 0.4632], ["N", 0.0, 0.8333, 0.4632], ["N", 1.0, 0.3333, 0.4632], ["Ga", 0.1667, 0.6667, 0.4224], ["Ga", 0.3333, 1.0, 0.4224], ["Ga", 0.1667, 0.1667, 0.4224], ["Ga", 0.3333, 0.5, 0.4224], ["Ga", 0.5, 0.8333, 0.4224], ["Ga", 0.5, 0.3333, 0.4224], ["Ga", 0.6667, 0.6667, 0.4224], ["Ga", 0.8333, 1.0, 0.4224], ["Ga", 0.6667, 0.1667, 0.4224], ["Ga", 0.8333, 0.5, 0.4224], ["Ga", 0.0, 0.8333, 0.4224], ["Ga", 1.0, 0.3333, 0.4224], ["N", 0.0, 0.5, 0.409], ["N", 0.1667, 0.8333, 0.409], ["N", 0.0, 0.0, 0.409], ["N", 0.1667, 0.3333, 0.409], ["N", 0.3333, 0.6667, 0.409], ["N", 0.3333, 0.1667, 0.409], ["N", 0.5, 0.5, 0.409], ["N", 0.6667, 0.8333, 0.409], ["N", 0.5, 0.0, 0.409], ["N", 0.6667, 0.3333, 0.409], ["N", 0.8333, 0.6667, 0.409], ["N", 0.8333, 0.1667, 0.409], ["Ga", 0.0, 0.5, 0.3682], ["Ga", 0.1667, 0.8333, 0.3682], ["Ga", 0.0, 0.0, 0.3682], ["Ga", 0.1667, 0.3333, 0.3682], ["Ga", 0.3333, 0.6667, 0.3682], ["Ga", 0.3333, 0.1667, 0.3682], ["Ga", 0.5, 0.5, 0.3682], ["Ga", 0.6667, 0.8333, 0.3682], ["Ga", 0.5, 0.0, 0.3682], ["Ga", 0.6667, 0.3333, 0.3682], ["Ga", 0.8333, 0.6667, 0.3682], ["Ga", 0.8333, 0.1667, 0.3682], ["N", 0.1667, 0.6667, 0.3549], ["N", 0.3333, 1.0, 0.3549], ["N", 0.1667, 0.1667, 0.3549], ["N", 0.3333, 0.5, 0.3549], ["N", 0.5, 0.8333, 0.3549], ["N", 0.5, 0.3333, 0.3549], ["N", 0.6667, 0.6667, 0.3549], ["N", 0.8333, 1.0, 0.3549], ["N", 0.6667, 0.1667, 0.3549], ["N", 0.8333, 0.5, 0.3549], ["N", 0.0, 0.8333, 0.3549], ["N", 1.0, 0.3333, 0.3549], ["H", 0.3333, 1.0, 0.3336], ["H", 0.1667, 0.1667, 0.3336], ["H", 0.3333, 0.5, 0.3336], ["H", 0.5, 0.8333, 0.3336], ["H", 0.6667, 0.6667, 0.3336], ["H", 0.6667, 0.1667, 0.3336], ["H", 0.8333, 0.5, 0.3336], ["H", 0.0, 0.8333, 0.3336], ["H", 1.0, 0.3333, 0.3336], ["Ga", 0.0043, 0.5069, 0.0004], ["Ga", 0.1714, 0.8453, 0.9959], ["Ga", 0.9984, 0.0018, 0.0022], ["Ga", 0.163, 0.3335, 0.998], ["Ga", 0.3362, 0.6656, 0.0008], ["Ga", 0.3304, 0.1691, 0.0029], ["Ga", 0.4981, 0.4948, 0.9998], ["Ga", 0.6664, 0.833, 0.0038], ["Ga", 0.4953, 0.9911, 0.0022], ["Ga", 0.6633, 0.332, 0.0008], ["Ga", 0.8311, 0.6677, 0.9991], ["Ga", 0.8324, 0.1675, 0.0009], ["N", 0.1719, 0.6779, 0.012], ["N", 0.3335, 0.0021, 0.0134], ["N", 0.1633, 0.1706, 0.0141], ["N", 0.3312, 0.4934, 0.0131], ["N", 0.4992, 0.8285, 0.0157], ["N", 0.4998, 0.3328, 0.0146], ["N", 0.6643, 0.6631, 0.0132], ["N", 0.8315, 0.0014, 0.0148], ["N", 0.6628, 0.1634, 0.0124], ["N", 0.8331, 0.5012, 0.0121], ["N", 0.0005, 0.8331, 0.0117], ["N", 1.0, 0.3367, 0.0129], ["Ga", 0.1681, 0.6695, 0.0533], ["Ga", 0.3324, 0.9993, 0.0542], ["Ga", 0.1663, 0.1683, 0.0546], ["Ga", 0.3329, 0.4983, 0.0539], ["Ga", 0.4994, 0.8321, 0.0555], ["Ga", 0.5002, 0.3337, 0.0548], ["Ga", 0.6662, 0.6653, 0.0543], ["Ga", 0.8334, 0.0006, 0.0551], ["Ga", 0.6663, 0.1663, 0.0541], ["Ga", 0.8337, 0.5005, 0.0537], ["Ga", 0.0009, 0.8329, 0.0535], ["Ga", 0.0011, 0.3341, 0.0539], ["N", 0.0, 0.5, 0.0675], ["N", 0.1667, 0.8333, 0.0675], ["N", 0.0, 0.0, 0.0675], ["N", 0.1667, 0.3333, 0.0675], ["N", 0.3333, 0.6667, 0.0675], ["N", 0.3333, 0.1667, 0.0675], ["N", 0.5, 0.5, 0.0675], ["N", 0.6667, 0.8333, 0.0675], ["N", 0.5, 0.0, 0.0675], ["N", 0.6667, 0.3333, 0.0675], ["N", 0.8333, 0.6667, 0.0675], ["N", 0.8333, 0.1667, 0.0675], ["Ga", 0.0, 0.5, 0.1083], ["Ga", 0.1667, 0.8333, 0.1083], ["Ga", 0.0, 0.0, 0.1083], ["Ga", 0.1667, 0.3333, 0.1083], ["Ga", 0.3333, 0.6667, 0.1083], ["Ga", 0.3333, 0.1667, 0.1083], ["Ga", 0.5, 0.5, 0.1083], ["Ga", 0.6667, 0.8333, 0.1083], ["Ga", 0.5, 0.0, 0.1083], ["Ga", 0.6667, 0.3333, 0.1083], ["Ga", 0.8333, 0.6667, 0.1083], ["Ga", 0.8333, 0.1667, 0.1083], ["N", 0.1667, 0.6667, 0.1216], ["N", 0.3333, 1.0, 0.1216], ["N", 0.1667, 0.1667, 0.1216], ["N", 0.3333, 0.5, 0.1216], ["N", 0.5, 0.8333, 0.1216], ["N", 0.5, 0.3333, 0.1216], ["N", 0.6667, 0.6667, 0.1216], ["N", 0.8333, 1.0, 0.1216], ["N", 0.6667, 0.1667, 0.1216], ["N", 0.8333, 0.5, 0.1216], ["N", 0.0, 0.8333, 0.1216], ["N", 1.0, 0.3333, 0.1216], ["Ga", 0.1667, 0.6667, 0.1624], ["Ga", 0.3333, 1.0, 0.1624], ["Ga", 0.1667, 0.1667, 0.1624], ["Ga", 0.3333, 0.5, 0.1624], ["Ga", 0.5, 0.8333, 0.1624], ["Ga", 0.5, 0.3333, 0.1624], ["Ga", 0.6667, 0.6667, 0.1624], ["Ga", 0.8333, 1.0, 0.1624], ["Ga", 0.6667, 0.1667, 0.1624], ["Ga", 0.8333, 0.5, 0.1624], ["Ga", 0.0, 0.8333, 0.1624], ["Ga", 1.0, 0.3333, 0.1624], ["N", 0.0, 0.5, 0.1757], ["N", 0.1667, 0.8333, 0.1757], ["N", 0.0, 0.0, 0.1757], ["N", 0.1667, 0.3333, 0.1757], ["N", 0.3333, 0.6667, 0.1757], ["N", 0.3333, 0.1667, 0.1757], ["N", 0.5, 0.5, 0.1757], ["N", 0.6667, 0.8333, 0.1757], ["N", 0.5, 0.0, 0.1757], ["N", 0.6667, 0.3333, 0.1757], ["N", 0.8333, 0.6667, 0.1757], ["N", 0.8333, 0.1667, 0.1757], ["Ga", 0.0, 0.5, 0.2165], ["Ga", 0.1667, 0.8333, 0.2165], ["Ga", 0.0, 0.0, 0.2165], ["Ga", 0.1667, 0.3333, 0.2165], ["Ga", 0.3333, 0.6667, 0.2165], ["Ga", 0.3333, 0.1667, 0.2165], ["Ga", 0.5, 0.5, 0.2165], ["Ga", 0.6667, 0.8333, 0.2165], ["Ga", 0.5, 0.0, 0.2165], ["Ga", 0.6667, 0.3333, 0.2165], ["Ga", 0.8333, 0.6667, 0.2165], ["Ga", 0.8333, 0.1667, 0.2165], ["N", 0.1667, 0.6667, 0.2299], ["N", 0.3333, 1.0, 0.2299], ["N", 0.1667, 0.1667, 0.2299], ["N", 0.3333, 0.5, 0.2299], ["N", 0.5, 0.8333, 0.2299], ["N", 0.5, 0.3333, 0.2299], ["N", 0.6667, 0.6667, 0.2299], ["N", 0.8333, 1.0, 0.2299], ["N", 0.6667, 0.1667, 0.2299], ["N", 0.8333, 0.5, 0.2299], ["N", 0.0, 0.8333, 0.2299], ["N", 1.0, 0.3333, 0.2299], ["H", 0.3333, 1.0, 0.2511], ["H", 0.1667, 0.1667, 0.2511], ["H", 0.3333, 0.5, 0.2511], ["H", 0.5, 0.8333, 0.2511], ["H", 0.6667, 0.6667, 0.2511], ["H", 0.6667, 0.1667, 0.2511], ["H", 0.8333, 0.5, 0.2511], ["H", 0.0, 0.8333, 0.2511], ["H", 1.0, 0.3333, 0.2511], ["P", 0.0523, 0.2539, 0.7763], ["O", 0.5559, 0.7548, 0.6951], ["O", 0.608, 0.5386, 0.7548], ["O", 0.868, 0.2132, 0.6203], ["O", 0.5318, 0.8454, 0.9233], ["P", 0.3046, 0.3982, 0.6895], ["P", 0.6255, 0.2422, 0.644], ["O", 0.1942, 0.9154, 0.9582], ["O", 0.6626, 0.1404, 0.7671], ["O", 0.0019, 0.205, 0.7442], ["O", 0.6407, 0.3306, 0.9623], ["O", 0.2454, 0.5339, 0.8996], ["Ta", 0.965, 0.1455, 0.941], ["O", 0.8971, 0.1227, 0.853], ["O", 0.6453, 0.3687, 0.7814], ["O", 0.2874, 0.522, 0.6794], ["Ta", 0.1755, 0.5337, 0.6468], ["O", 0.4297, 0.3894, 0.793], ["O", 0.759, 0.0812, 0.7242], ["O", 0.8369, 0.8848, 0.8077], ["O", 0.795, 0.9773, 0.923], ["O", 0.9375, 0.0177, 0.7082], ["O", 0.6147, 0.6003, 0.6635], ["O", 0.8434, 0.174, 0.9623], ["O", 0.056, 0.7655, 0.8211], ["P", 0.2533, 0.2589, 0.6378], ["O", 0.0402, 0.512, 0.6209], ["O", 0.1417, 0.1887, 0.8711], ["O", 0.042, 0.5331, 0.9628], ["O", 0.1389, 0.84, 0.6229], ["O", 0.8661, 0.0989, 0.6645], ["P", 0.7839, 0.6623, 0.9293], ["Ta", 0.4942, 0.2717, 0.7089], ["P", 0.8793, 0.2302, 0.6516], ["O", 0.456, 0.2812, 0.7471], ["P", 0.7146, 0.1907, 0.7376], ["O", 0.8663, 0.6325, 0.7467], ["Ta", 0.176, 0.5304, 0.9403], ["O", 0.0445, 0.1131, 0.7879], ["O", 0.995, 0.0351, 0.9651], ["P", 0.5648, 0.3859, 0.9439], ["O", 0.3286, 0.2031, 0.6204], ["P", 0.1418, 0.0603, 0.8854], ["O", 0.7377, 0.27, 0.8267], ["O", 0.8351, 0.6114, 0.8562], ["P", 0.6692, 0.8499, 0.9345], ["O", 0.2854, 0.0772, 0.8898], ["O", 0.422, 0.0037, 0.9245], ["P", 0.2581, 0.8462, 0.6403], ["P", 0.7262, 0.571, 0.7332], ["P", 0.2248, 0.9537, 0.692], ["O", 0.4629, 0.273, 0.9245], ["P", 0.4099, 0.8699, 0.9365], ["O", 0.5108, 0.4667, 0.9612], ["Ta", 0.0063, 0.7005, 0.7808], ["O", 0.3718, 0.8625, 0.6204], ["O", 0.2241, 0.8558, 0.7121], ["O", 0.1785, 0.2843, 0.7018], ["O", 0.9532, 0.9647, 0.6255], ["O", 0.6619, 0.8432, 0.9656], ["P", 0.9288, 0.9522, 0.7842], ["O", 0.0104, 0.3554, 0.6627], ["P", 0.6609, 0.7198, 0.6872], ["O", 0.8172, 0.6833, 0.9604], ["Ta", 0.9642, 0.9905, 0.6642], ["O", 0.9301, 0.2565, 0.7904], ["Ta", 0.2864, 0.0716, 0.9347], ["O", 0.6914, 0.3648, 0.6235], ["O", 0.1894, 0.3766, 0.7769], ["O", 0.6826, 0.4431, 0.7149], ["O", 0.6814, 0.5008, 0.9238], ["O", 0.9841, 0.2179, 0.9031], ["O", 0.3135, 0.1117, 0.7005], ["O", 0.793, 0.8269, 0.6717], ["O", 0.3539, 0.3655, 0.6587], ["O", 0.5464, 0.2653, 0.6675], ["O", 0.3183, 0.6022, 0.6217], ["O", 0.0105, 0.8847, 0.7729], ["O", 0.0128, 0.4724, 0.91], ["O", 0.729, 0.6839, 0.7127], ["O", 0.0715, 0.3801, 0.8638], ["O", 0.1455, 0.147, 0.6561], ["O", 0.75, 0.2423, 0.6616], ["O", 0.079, 0.919, 0.6806], ["O", 0.8388, 0.9579, 0.757], ["P", 0.8873, 0.0644, 0.7323], ["O", 0.6716, 0.718, 0.9232], ["O", 0.2047, 0.7125, 0.6583], ["Ta", 0.7875, 0.3165, 0.7926], ["O", 0.7874, 0.6564, 0.623], ["O", 0.1084, 0.0674, 0.9177], ["O", 0.8358, 0.3348, 0.7381], ["O", 0.9199, 0.5132, 0.7936], ["O", 0.636, 0.7674, 0.6231], ["P", 0.6442, 0.6366, 0.6312], ["P", 0.0077, 0.2171, 0.8712], ["O", 0.9027, 0.7239, 0.9102], ["O", 0.4381, 0.8933, 0.9677], ["O", 0.2715, 0.7438, 0.9291], ["P", 0.109, 0.5061, 0.8847], ["O", 0.1272, 0.3329, 0.9559], ["O", 0.4413, 0.4256, 0.7041], ["O", 0.1809, 0.3254, 0.6213], ["O", 0.5496, 0.1083, 0.6274], ["O", 0.3111, 0.1823, 0.9653], ["O", 0.1119, 0.6253, 0.8679], ["O", 0.3084, 0.9649, 0.6624], ["P", 0.5246, 0.3882, 0.7724], ["O", 0.3279, 0.6054, 0.9643], ["Ta", 0.0085, 0.7313, 0.8577], ["O", 0.0426, 0.9251, 0.8707], ["O", 0.5919, 0.1691, 0.718], ["O", 0.1637, 0.7301, 0.7685], ["O", 0.5251, 0.5048, 0.6184]]}, "structure_after_r2scan": {"lattice_angstrom": [[9.567, 5.524, 0.0], [-9.567, 5.524, 0.0], [0.0, 0.0, 47.981]], "sites_fractional": [["Ga", 0.0064, 0.5023, 0.5845], ["Ga", 0.1655, 0.8341, 0.5846], ["Ga", 0.9933, 0.9944, 0.588], ["Ga", 0.169, 0.3355, 0.5823], ["Ga", 0.3371, 0.6699, 0.5852], ["Ga", 0.3302, 0.1682, 0.5828], ["Ga", 0.4996, 0.5002, 0.5809], ["Ga", 0.6641, 0.8276, 0.5854], ["Ga", 0.4972, 0.002, 0.5911], ["Ga", 0.6685, 0.3354, 0.5849], ["Ga", 0.8314, 0.6654, 0.5848], ["Ga", 0.8356, 0.1701, 0.5834], ["N", 0.1714, 0.6716, 0.5711], ["N", 0.3349, 0.003, 0.5727], ["N", 0.1587, 0.1615, 0.5716], ["N", 0.3341, 0.5012, 0.5696], ["N", 0.5039, 0.8391, 0.5732], ["N", 0.5005, 0.3317, 0.5707], ["N", 0.6687, 0.6676, 0.5695], ["N", 0.8306, 0.9981, 0.5729], ["N", 0.6652, 0.1659, 0.5726], ["N", 0.8372, 0.5015, 0.5721], ["N", 0.9977, 0.833, 0.5722], ["N", 0.0031, 0.3352, 0.5701], ["Ga", 0.1677, 0.6674, 0.5308], ["Ga", 0.3348, 0.0, 0.5316], ["Ga", 0.1645, 0.1651, 0.5308], ["Ga", 0.3333, 0.5008, 0.5298], ["Ga", 0.5009, 0.8351, 0.532], ["Ga", 0.5005, 0.3328, 0.5302], ["Ga", 0.6677, 0.6678, 0.5299], ["Ga", 0.8331, 0.9992, 0.5315], ["Ga", 0.6652, 0.1655, 0.5316], ["Ga", 0.8341, 0.5005, 0.5311], ["Ga", 0.9996, 0.8336, 0.5313], ["Ga", 0.0005, 0.334, 0.5301], ["N", 0.0, 0.5, 0.5173], ["N", 0.1667, 0.8333, 0.5173], ["N", 0.0, 0.0, 0.5173], ["N", 0.1667, 0.3333, 0.5173], ["N", 0.3333, 0.6667, 0.5173], ["N", 0.3333, 0.1667, 0.5173], ["N", 0.5, 0.5, 0.5173], ["N", 0.6667, 0.8333, 0.5173], ["N", 0.5, 0.0, 0.5173], ["N", 0.6667, 0.3333, 0.5173], ["N", 0.8333, 0.6667, 0.5173], ["N", 0.8333, 0.1667, 0.5173], ["Ga", 0.0, 0.5, 0.4765], ["Ga", 0.1667, 0.8333, 0.4765], ["Ga", 0.0, 0.0, 0.4765], ["Ga", 0.1667, 0.3333, 0.4765], ["Ga", 0.3333, 0.6667, 0.4765], ["Ga", 0.3333, 0.1667, 0.4765], ["Ga", 0.5, 0.5, 0.4765], ["Ga", 0.6667, 0.8333, 0.4765], ["Ga", 0.5, 0.0, 0.4765], ["Ga", 0.6667, 0.3333, 0.4765], ["Ga", 0.8333, 0.6667, 0.4765], ["Ga", 0.8333, 0.1667, 0.4765], ["N", 0.1667, 0.6667, 0.4632], ["N", 0.3333, 1.0, 0.4632], ["N", 0.1667, 0.1667, 0.4632], ["N", 0.3333, 0.5, 0.4632], ["N", 0.5, 0.8333, 0.4632], ["N", 0.5, 0.3333, 0.4632], ["N", 0.6667, 0.6667, 0.4632], ["N", 0.8333, 1.0, 0.4632], ["N", 0.6667, 0.1667, 0.4632], ["N", 0.8333, 0.5, 0.4632], ["N", 0.0, 0.8333, 0.4632], ["N", 1.0, 0.3333, 0.4632], ["Ga", 0.1667, 0.6667, 0.4224], ["Ga", 0.3333, 1.0, 0.4224], ["Ga", 0.1667, 0.1667, 0.4224], ["Ga", 0.3333, 0.5, 0.4224], ["Ga", 0.5, 0.8333, 0.4224], ["Ga", 0.5, 0.3333, 0.4224], ["Ga", 0.6667, 0.6667, 0.4224], ["Ga", 0.8333, 1.0, 0.4224], ["Ga", 0.6667, 0.1667, 0.4224], ["Ga", 0.8333, 0.5, 0.4224], ["Ga", 0.0, 0.8333, 0.4224], ["Ga", 1.0, 0.3333, 0.4224], ["N", 0.0, 0.5, 0.409], ["N", 0.1667, 0.8333, 0.409], ["N", 0.0, 0.0, 0.409], ["N", 0.1667, 0.3333, 0.409], ["N", 0.3333, 0.6667, 0.409], ["N", 0.3333, 0.1667, 0.409], ["N", 0.5, 0.5, 0.409], ["N", 0.6667, 0.8333, 0.409], ["N", 0.5, 0.0, 0.409], ["N", 0.6667, 0.3333, 0.409], ["N", 0.8333, 0.6667, 0.409], ["N", 0.8333, 0.1667, 0.409], ["Ga", 0.0, 0.5, 0.3682], ["Ga", 0.1667, 0.8333, 0.3682], ["Ga", 0.0, 0.0, 0.3682], ["Ga", 0.1667, 0.3333, 0.3682], ["Ga", 0.3333, 0.6667, 0.3682], ["Ga", 0.3333, 0.1667, 0.3682], ["Ga", 0.5, 0.5, 0.3682], ["Ga", 0.6667, 0.8333, 0.3682], ["Ga", 0.5, 0.0, 0.3682], ["Ga", 0.6667, 0.3333, 0.3682], ["Ga", 0.8333, 0.6667, 0.3682], ["Ga", 0.8333, 0.1667, 0.3682], ["N", 0.1667, 0.6667, 0.3549], ["N", 0.3333, 1.0, 0.3549], ["N", 0.1667, 0.1667, 0.3549], ["N", 0.3333, 0.5, 0.3549], ["N", 0.5, 0.8333, 0.3549], ["N", 0.5, 0.3333, 0.3549], ["N", 0.6667, 0.6667, 0.3549], ["N", 0.8333, 1.0, 0.3549], ["N", 0.6667, 0.1667, 0.3549], ["N", 0.8333, 0.5, 0.3549], ["N", 0.0, 0.8333, 0.3549], ["N", 1.0, 0.3333, 0.3549], ["H", 0.3333, 1.0, 0.3336], ["H", 0.1667, 0.1667, 0.3336], ["H", 0.3333, 0.5, 0.3336], ["H", 0.5, 0.8333, 0.3336], ["H", 0.6667, 0.6667, 0.3336], ["H", 0.6667, 0.1667, 0.3336], ["H", 0.8333, 0.5, 0.3336], ["H", 0.0, 0.8333, 0.3336], ["H", 1.0, 0.3333, 0.3336], ["Ga", 0.0047, 0.5062, 0.9998], ["Ga", 0.1713, 0.844, 0.9955], ["Ga", 0.9984, 0.001, 0.0022], ["Ga", 0.1635, 0.3331, 0.9975], ["Ga", 0.336, 0.6643, 0.0003], ["Ga", 0.3301, 0.1681, 0.0024], ["Ga", 0.4979, 0.4936, 0.9993], ["Ga", 0.6662, 0.832, 0.0032], ["Ga", 0.4951, 0.9899, 0.0016], ["Ga", 0.6631, 0.3309, 0.0004], ["Ga", 0.8313, 0.6668, 0.9985], ["Ga", 0.8326, 0.1667, 0.0009], ["N", 0.1724, 0.677, 0.012], ["N", 0.3337, 0.0012, 0.0132], ["N", 0.1635, 0.1701, 0.0141], ["N", 0.332, 0.4927, 0.0131], ["N", 0.4993, 0.8278, 0.0154], ["N", 0.4998, 0.332, 0.0145], ["N", 0.6646, 0.6622, 0.0129], ["N", 0.831, 0.0001, 0.0148], ["N", 0.6626, 0.1626, 0.0124], ["N", 0.8332, 0.5005, 0.0119], ["N", 0.0003, 0.8319, 0.0117], ["N", 0.0004, 0.3364, 0.0129], ["Ga", 0.1681, 0.6695, 0.0531], ["Ga", 0.3325, 0.9993, 0.054], ["Ga", 0.1663, 0.1685, 0.0544], ["Ga", 0.3329, 0.4981, 0.0537], ["Ga", 0.4994, 0.832, 0.0552], ["Ga", 0.5, 0.3336, 0.0546], ["Ga", 0.6662, 0.6651, 0.054], ["Ga", 0.8333, 0.0004, 0.0549], ["Ga", 0.666, 0.1661, 0.0539], ["Ga", 0.8337, 0.5005, 0.0535], ["Ga", 0.0008, 0.8326, 0.0533], ["Ga", 0.0013, 0.3343, 0.0537], ["N", 0.0, 0.5, 0.0675], ["N", 0.1667, 0.8333, 0.0675], ["N", 0.0, 0.0, 0.0675], ["N", 0.1667, 0.3333, 0.0675], ["N", 0.3333, 0.6667, 0.0675], ["N", 0.3333, 0.1667, 0.0675], ["N", 0.5, 0.5, 0.0675], ["N", 0.6667, 0.8333, 0.0675], ["N", 0.5, 0.0, 0.0675], ["N", 0.6667, 0.3333, 0.0675], ["N", 0.8333, 0.6667, 0.0675], ["N", 0.8333, 0.1667, 0.0675], ["Ga", 0.0, 0.5, 0.1083], ["Ga", 0.1667, 0.8333, 0.1083], ["Ga", 0.0, 0.0, 0.1083], ["Ga", 0.1667, 0.3333, 0.1083], ["Ga", 0.3333, 0.6667, 0.1083], ["Ga", 0.3333, 0.1667, 0.1083], ["Ga", 0.5, 0.5, 0.1083], ["Ga", 0.6667, 0.8333, 0.1083], ["Ga", 0.5, 0.0, 0.1083], ["Ga", 0.6667, 0.3333, 0.1083], ["Ga", 0.8333, 0.6667, 0.1083], ["Ga", 0.8333, 0.1667, 0.1083], ["N", 0.1667, 0.6667, 0.1216], ["N", 0.3333, 1.0, 0.1216], ["N", 0.1667, 0.1667, 0.1216], ["N", 0.3333, 0.5, 0.1216], ["N", 0.5, 0.8333, 0.1216], ["N", 0.5, 0.3333, 0.1216], ["N", 0.6667, 0.6667, 0.1216], ["N", 0.8333, 1.0, 0.1216], ["N", 0.6667, 0.1667, 0.1216], ["N", 0.8333, 0.5, 0.1216], ["N", 0.0, 0.8333, 0.1216], ["N", 1.0, 0.3333, 0.1216], ["Ga", 0.1667, 0.6667, 0.1624], ["Ga", 0.3333, 1.0, 0.1624], ["Ga", 0.1667, 0.1667, 0.1624], ["Ga", 0.3333, 0.5, 0.1624], ["Ga", 0.5, 0.8333, 0.1624], ["Ga", 0.5, 0.3333, 0.1624], ["Ga", 0.6667, 0.6667, 0.1624], ["Ga", 0.8333, 1.0, 0.1624], ["Ga", 0.6667, 0.1667, 0.1624], ["Ga", 0.8333, 0.5, 0.1624], ["Ga", 0.0, 0.8333, 0.1624], ["Ga", 1.0, 0.3333, 0.1624], ["N", 0.0, 0.5, 0.1757], ["N", 0.1667, 0.8333, 0.1757], ["N", 0.0, 0.0, 0.1757], ["N", 0.1667, 0.3333, 0.1757], ["N", 0.3333, 0.6667, 0.1757], ["N", 0.3333, 0.1667, 0.1757], ["N", 0.5, 0.5, 0.1757], ["N", 0.6667, 0.8333, 0.1757], ["N", 0.5, 0.0, 0.1757], ["N", 0.6667, 0.3333, 0.1757], ["N", 0.8333, 0.6667, 0.1757], ["N", 0.8333, 0.1667, 0.1757], ["Ga", 0.0, 0.5, 0.2165], ["Ga", 0.1667, 0.8333, 0.2165], ["Ga", 0.0, 0.0, 0.2165], ["Ga", 0.1667, 0.3333, 0.2165], ["Ga", 0.3333, 0.6667, 0.2165], ["Ga", 0.3333, 0.1667, 0.2165], ["Ga", 0.5, 0.5, 0.2165], ["Ga", 0.6667, 0.8333, 0.2165], ["Ga", 0.5, 0.0, 0.2165], ["Ga", 0.6667, 0.3333, 0.2165], ["Ga", 0.8333, 0.6667, 0.2165], ["Ga", 0.8333, 0.1667, 0.2165], ["N", 0.1667, 0.6667, 0.2299], ["N", 0.3333, 1.0, 0.2299], ["N", 0.1667, 0.1667, 0.2299], ["N", 0.3333, 0.5, 0.2299], ["N", 0.5, 0.8333, 0.2299], ["N", 0.5, 0.3333, 0.2299], ["N", 0.6667, 0.6667, 0.2299], ["N", 0.8333, 1.0, 0.2299], ["N", 0.6667, 0.1667, 0.2299], ["N", 0.8333, 0.5, 0.2299], ["N", 0.0, 0.8333, 0.2299], ["N", 1.0, 0.3333, 0.2299], ["H", 0.3333, 1.0, 0.2511], ["H", 0.1667, 0.1667, 0.2511], ["H", 0.3333, 0.5, 0.2511], ["H", 0.5, 0.8333, 0.2511], ["H", 0.6667, 0.6667, 0.2511], ["H", 0.6667, 0.1667, 0.2511], ["H", 0.8333, 0.5, 0.2511], ["H", 0.0, 0.8333, 0.2511], ["H", 1.0, 0.3333, 0.2511], ["P", 0.0479, 0.2377, 0.7814], ["O", 0.567, 0.7375, 0.7011], ["O", 0.6331, 0.5403, 0.754], ["O", 0.8863, 0.215, 0.6202], ["O", 0.5328, 0.842, 0.9228], ["P", 0.325, 0.3958, 0.6901], ["P", 0.6354, 0.2405, 0.6444], ["O", 0.1954, 0.9105, 0.9578], ["O", 0.6539, 0.1257, 0.7707], ["O", 0.011, 0.2001, 0.7481], ["O", 0.6376, 0.3251, 0.9622], ["O", 0.2318, 0.5271, 0.8994], ["Ta", 0.9637, 0.1418, 0.9415], ["O", 0.8843, 0.1051, 0.8559], ["O", 0.6541, 0.3683, 0.7841], ["O", 0.3096, 0.5167, 0.677], ["Ta", 0.1926, 0.5341, 0.6467], ["O", 0.446, 0.408, 0.7912], ["O", 0.7648, 0.0731, 0.7284], ["O", 0.8366, 0.8678, 0.8086], ["O", 0.7956, 0.9739, 0.9231], ["O", 0.9495, 0.0276, 0.709], ["O", 0.6207, 0.6006, 0.6636], ["O", 0.8406, 0.1695, 0.9626], ["O", 0.0511, 0.7531, 0.8229], ["P", 0.2555, 0.2571, 0.6386], ["O", 0.0545, 0.5095, 0.6208], ["O", 0.1365, 0.183, 0.8712], ["O", 0.0422, 0.5345, 0.9625], ["O", 0.1391, 0.8317, 0.6235], ["O", 0.8602, 0.0959, 0.665], ["P", 0.7821, 0.6556, 0.9287], ["Ta", 0.5089, 0.2661, 0.7101], ["P", 0.8924, 0.2331, 0.6515], ["O", 0.4733, 0.2837, 0.7479], ["P", 0.7144, 0.1772, 0.7418], ["O", 0.8887, 0.6228, 0.7461], ["Ta", 0.1746, 0.5283, 0.94], ["O", 0.0472, 0.0969, 0.7907], ["O", 0.995, 0.0304, 0.9652], ["P", 0.5621, 0.3803, 0.9436], ["O", 0.311, 0.1811, 0.6212], ["P", 0.1368, 0.0537, 0.8853], ["O", 0.7425, 0.2692, 0.8302], ["O", 0.8152, 0.6056, 0.8548], ["P", 0.6697, 0.8452, 0.9339], ["O", 0.2803, 0.0699, 0.8895], ["O", 0.4224, 0.0007, 0.9239], ["P", 0.2619, 0.8431, 0.6406], ["P", 0.7491, 0.5639, 0.7326], ["P", 0.231, 0.9546, 0.6919], ["O", 0.4598, 0.2677, 0.9243], ["P", 0.412, 0.8683, 0.9361], ["O", 0.5086, 0.4618, 0.9609], ["Ta", 0.0159, 0.6867, 0.7822], ["O", 0.375, 0.8661, 0.6199], ["O", 0.2182, 0.8474, 0.7109], ["O", 0.2012, 0.2918, 0.7047], ["O", 0.9584, 0.9642, 0.6261], ["O", 0.6605, 0.8349, 0.965], ["P", 0.9335, 0.9363, 0.7857], ["O", 0.0274, 0.3531, 0.6626], ["P", 0.6719, 0.7118, 0.6891], ["O", 0.8161, 0.6781, 0.9598], ["Ta", 0.9647, 0.992, 0.6648], ["O", 0.9159, 0.2249, 0.794], ["Ta", 0.2853, 0.0676, 0.9341], ["O", 0.6838, 0.3607, 0.6234], ["O", 0.1803, 0.3637, 0.7852], ["O", 0.7007, 0.4323, 0.7151], ["O", 0.678, 0.4945, 0.9235], ["O", 0.9854, 0.2141, 0.9042], ["O", 0.3252, 0.1092, 0.7014], ["O", 0.7949, 0.8283, 0.673], ["O", 0.3663, 0.3465, 0.6601], ["O", 0.5546, 0.2539, 0.6685], ["O", 0.3335, 0.6148, 0.6213], ["O", 0.0171, 0.8701, 0.7751], ["O", 0.9997, 0.4583, 0.9114], ["O", 0.758, 0.6745, 0.7106], ["O", 0.0569, 0.3682, 0.8644], ["O", 0.1311, 0.1656, 0.6564], ["O", 0.7722, 0.2621, 0.6605], ["O", 0.0915, 0.9338, 0.6795], ["O", 0.8522, 0.9463, 0.7576], ["P", 0.8984, 0.0621, 0.7347], ["O", 0.6733, 0.7144, 0.9223], ["O", 0.215, 0.7106, 0.6585], ["Ta", 0.7884, 0.3057, 0.7957], ["O", 0.7891, 0.6543, 0.623], ["O", 0.1066, 0.0637, 0.9179], ["O", 0.8354, 0.3213, 0.7437], ["O", 0.9313, 0.4989, 0.7951], ["O", 0.6422, 0.7696, 0.6233], ["P", 0.6475, 0.6373, 0.6316], ["P", 0.0002, 0.207, 0.8721], ["O", 0.901, 0.7124, 0.9096], ["O", 0.4432, 0.8935, 0.9671], ["O", 0.2737, 0.7412, 0.929], ["P", 0.091, 0.4936, 0.8853], ["O", 0.1255, 0.3303, 0.9562], ["O", 0.4643, 0.4254, 0.7037], ["O", 0.2095, 0.3453, 0.6212], ["O", 0.5699, 0.1048, 0.6283], ["O", 0.3088, 0.1769, 0.9651], ["O", 0.088, 0.6096, 0.869], ["O", 0.3135, 0.963, 0.6624], ["P", 0.5414, 0.3944, 0.7727], ["O", 0.326, 0.601, 0.9643], ["Ta", 0.9893, 0.7195, 0.8585], ["O", 0.035, 0.9193, 0.8712], ["O", 0.5992, 0.1582, 0.7202], ["O", 0.1771, 0.7238, 0.7714], ["O", 0.5257, 0.5068, 0.6188]]}, "definitions": "The barrier for holes is the channel's valence edge less the insulator's, and that for electrons is the insulator's conduction edge less the channel's. By our own rule, the glass's valence edge passes over one filled level for every 20 anions, which in oxides usually puts it 0.2 to 0.7 eV under the highest, and with nitrogen can put it further. Its conduction edge passes over up to as many empty levels that are spread over fewer than ten atoms.", "run_times": ["r²SCAN and HSE06 on the channel's crystal (4 atoms): 11 s on 16 vCPUs (Intel Xeon).", "melt, quench and vibrations of the glass with PET-MAD, 6 runs (105 atoms): 1,469 to 3,062 s each on 4 vCPUs (AMD EPYC, Intel Xeon).", "r²SCAN relaxation of the glass in the DFT code, 6 runs (105 atoms): 200 to 850 s each on 16 vCPUs (AMD EPYC, Intel Xeon).", "levels of the glass in the DFT code, once with HSE06 and twice with dielectric-dependent PBE0, 6 runs (105 atoms): 244 to 574 s each on 16 vCPUs (AMD EPYC, Intel Xeon).", "melt and quench of the insulator on the channel with PET-MAD, 10 runs (282 atoms): 712 to 2,205 s each on 16 vCPUs (AMD EPYC, Intel Xeon).", "r²SCAN relaxation of the stack in the DFT code, 10 runs (372 atoms): 565 to 1,370 s each on 16 vCPUs (AMD EPYC, Intel Xeon)."]}